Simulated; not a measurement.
{"series": "AlN with n Ca on cation sites and n Sn on cation sites, in a cell of 48 formula units, stress-free", "what_changes": "the number n", "about": "These values are gathered from the members' own records, and the series may have further members that aren't given here. A pair of members is compared in the methods that have both. The methods disagree on it if two put it in opposite orders, each by more than any stated margin, and it's otherwise too close to tell if one is within that margin. Signs are counted likewise. A percentage is null where the mean size is within the margin. Agreement between methods doesn't show that they're right.", "quantities": [{"quantity": "the rock salt phase's energy over the wurtzite phase's, in meV per formula unit", "methods_and_checks": ["DFT, from structures that the learned potential PET-MAD proposed. Each semilocal functional has its own relaxations, and any other method is a single point on those of r²SCAN+rVV10. Rock salt's cations are always quasi-random. The nearest checks against measurements follow, for r²SCAN+rVV10. The dopant's share past which rock salt is lower than wurtzite, against where it first appears in films: 33% off on 4 values (mark 25%). This missed our marks. It's 49% against 35 to 40% in AlScN, 37% against 58% in ZnMgO, and 19% against 30% in AlCrN."], "members": [{"member": "n = 0 (Al48N48)", "r²SCAN+rVV10": 300.9, "r²SCAN": 342.2, "PBEsol": 208.7, "LDA": 194.0, "HSE06": 290.4, "RPA@r²SCAN": 313.4}, {"member": "n = 2 (Al44Ca2Sn2N48)", "r²SCAN+rVV10": 340.7, "r²SCAN": 383.2, "PBEsol": 249.9, "LDA": 237.4, "HSE06": 338.3}, {"member": "n = 4 (Al40Ca4Sn4N48)", "r²SCAN+rVV10": 337.1, "r²SCAN": 380.5, "PBEsol": 250.2, "LDA": 237.9, "HSE06": 343.1}, {"member": "n = 6 (Al36Ca6Sn6N48)", "r²SCAN+rVV10": 343.1, "r²SCAN": 387.6, "PBEsol": 261.7, "LDA": 248.6, "HSE06": 358.8}, {"member": "n = 8 (Al32Ca8Sn8N48)", "r²SCAN+rVV10": 330.3, "r²SCAN": 372.3, "PBEsol": 256.7, "LDA": 243.5, "HSE06": 354.5}, {"member": "n = 12 (Al24Ca12Sn12N48)", "r²SCAN+rVV10": 201.6, "r²SCAN": 244.7, "PBEsol": 156.2, "LDA": 138.4, "HSE06": 243.5}], "agreement": {"margin": 2.0, "all methods": {"on_each_member's_sign": {"agree": 6, "disagree": 0}, "on_each_pair's_order": {"agree": 12, "disagree": 3}}, "r²SCAN against r²SCAN+rVV10": {"on_each_member's_sign": {"agree": 6, "disagree": 0}, "on_each_pair's_order": {"agree": 15, "disagree": 0}, "mean_difference": 42.8, "mean_absolute_difference_as_percent_of_the_mean_size": 13.9, "mean_absolute_difference_in_changes_between_members_as_percent_of_their_mean_size": 2.5}, "PBEsol against r²SCAN+rVV10": {"on_each_member's_sign": {"agree": 6, "disagree": 0}, "on_each_pair's_order": {"agree": 12, "disagree": 2, "too_close_to_tell": 1}, "mean_difference": -78.4, "mean_absolute_difference_as_percent_of_the_mean_size": 25.4, "mean_absolute_difference_in_changes_between_members_as_percent_of_their_mean_size": 34.9}, "LDA against r²SCAN+rVV10": {"on_each_member's_sign": {"agree": 6, "disagree": 0}, "on_each_pair's_order": {"agree": 12, "disagree": 2, "too_close_to_tell": 1}, "mean_difference": -92.3, "mean_absolute_difference_as_percent_of_the_mean_size": 29.9, "mean_absolute_difference_in_changes_between_members_as_percent_of_their_mean_size": 32.7}, "HSE06 against r²SCAN+rVV10": {"on_each_member's_sign": {"agree": 6, "disagree": 0}, "on_each_pair's_order": {"agree": 12, "disagree": 3}, "mean_difference": 12.5, "mean_absolute_difference_as_percent_of_the_mean_size": 5.4, "mean_absolute_difference_in_changes_between_members_as_percent_of_their_mean_size": 42.2}}}, {"quantity": "the wurtzite phase's gap, in eV", "methods_and_checks": ["DFT, from structures that the learned potential PET-MAD proposed. Each semilocal functional has its own relaxations, and any other method is a single point on those of r²SCAN+rVV10. The gap counts a defect's level. The nearest checks against measurements follow. The HSE06 gap, against AlScN, AlBN, AlYN and ZnMgO films: 12% off on 13 values (mark 10%); the changes are 39% off; 7 of 8 go the right way. This missed our marks."], "members": [{"member": "n = 0 (Al48N48)", "r²SCAN+rVV10": 4.89, "r²SCAN": 4.9, "PBEsol": 4.11, "LDA": 4.42, "HSE06": 5.63, "G₀W₀@r²SCAN": 6.42}, {"member": "n = 2 (Al44Ca2Sn2N48)", "r²SCAN+rVV10": 3.52, "r²SCAN": 3.52, "PBEsol": 2.91, "LDA": 3.1, "HSE06": 4.38}, {"member": "n = 4 (Al40Ca4Sn4N48)", "r²SCAN+rVV10": 2.46, "r²SCAN": 2.46, "PBEsol": 1.95, "LDA": 2.09, "HSE06": 3.32}, {"member": "n = 6 (Al36Ca6Sn6N48)", "r²SCAN+rVV10": 1.51, "r²SCAN": 1.52, "PBEsol": 1.09, "LDA": 1.23, "HSE06": 2.32}, {"member": "n = 8 (Al32Ca8Sn8N48)", "r²SCAN+rVV10": 1.39, "r²SCAN": 1.39, "PBEsol": 0.98, "LDA": 1.12, "HSE06": 2.17}, {"member": "n = 12 (Al24Ca12Sn12N48)", "r²SCAN+rVV10": 0.73, "r²SCAN": 0.72, "PBEsol": 0.39, "LDA": 0.5, "HSE06": 1.47}], "agreement": {"margin": 0.03, "all methods": {"on_each_member's_sign": {"agree": 6, "disagree": 0}, "on_each_pair's_order": {"agree": 15, "disagree": 0}}, "r²SCAN against r²SCAN+rVV10": {"on_each_member's_sign": {"agree": 6, "disagree": 0}, "on_each_pair's_order": {"agree": 15, "disagree": 0}, "mean_difference": 0.00167, "mean_absolute_difference_as_percent_of_the_mean_size": 0.2, "mean_absolute_difference_in_changes_between_members_as_percent_of_their_mean_size": 0.5}, "PBEsol against r²SCAN+rVV10": {"on_each_member's_sign": {"agree": 6, "disagree": 0}, "on_each_pair's_order": {"agree": 15, "disagree": 0}, "mean_difference": -0.512, "mean_absolute_difference_as_percent_of_the_mean_size": 21.2, "mean_absolute_difference_in_changes_between_members_as_percent_of_their_mean_size": 10.3}, "LDA against r²SCAN+rVV10": {"on_each_member's_sign": {"agree": 6, "disagree": 0}, "on_each_pair's_order": {"agree": 15, "disagree": 0}, "mean_difference": -0.34, "mean_absolute_difference_as_percent_of_the_mean_size": 14.1, "mean_absolute_difference_in_changes_between_members_as_percent_of_their_mean_size": 6.2}, "HSE06 against r²SCAN+rVV10": {"on_each_member's_sign": {"agree": 6, "disagree": 0}, "on_each_pair's_order": {"agree": 15, "disagree": 0}, "mean_difference": 0.798, "mean_absolute_difference_as_percent_of_the_mean_size": 33.0, "mean_absolute_difference_in_changes_between_members_as_percent_of_their_mean_size": 3.5}}}, {"quantity": "the barrier to uniform reversal by the layered hexagonal structure, in meV per formula unit", "methods_and_checks": ["DFT, from structures that the learned potential PET-MAD proposed. Each semilocal functional has its own relaxations, and any other method is a single point on those of r²SCAN+rVV10. A barrier is its top over the starting state, so it leaves out the larger climb from any lower structure on the way. Barriers have no measured values. The nearest checks against measurements follow, for r²SCAN+rVV10. The steepest slope of a uniform reversal's energy against its polarisation, in stress-free cells, against alloy films' coercive fields: 4.0 times as large on 9 values (mark 50%). This missed our marks. In clamped AlScN it's 6 times. Films switch by nuclei and moving walls. That slope's relative changes, against those of coercive fields: the changes are 39% off; 12 of 14 go the right way. This met our marks."], "members": [{"member": "n = 0 (Al48N48)", "r²SCAN+rVV10": 226.2, "r²SCAN": 234.8, "PBEsol": 194.5, "LDA": 194.1, "HSE06": 223.6, "RPA@r²SCAN": 243.0}, {"member": "n = 2 (Al44Ca2Sn2N48)", "r²SCAN+rVV10": 236.0, "r²SCAN": 245.2, "PBEsol": 201.6, "LDA": 200.6, "HSE06": 234.7}, {"member": "n = 4 (Al40Ca4Sn4N48)", "r²SCAN+rVV10": 241.9, "r²SCAN": 251.9, "PBEsol": 203.8, "LDA": 201.5, "HSE06": 241.5}, {"member": "n = 6 (Al36Ca6Sn6N48)", "r²SCAN+rVV10": 240.6, "r²SCAN": 251.2, "PBEsol": 204.4, "LDA": 201.8, "HSE06": 242.5}, {"member": "n = 8 (Al32Ca8Sn8N48)", "r²SCAN+rVV10": 248.9, "r²SCAN": 259.8, "PBEsol": 210.8, "LDA": 207.6, "HSE06": 253.6}, {"member": "n = 12 (Al24Ca12Sn12N48)", "r²SCAN+rVV10": 207.0, "r²SCAN": 218.1, "PBEsol": 175.0, "LDA": 169.7, "HSE06": 216.0}], "agreement": {"margin": 2.0, "all methods": {"on_each_member's_sign": {"agree": 6, "disagree": 0}, "on_each_pair's_order": {"agree": 12, "disagree": 0, "too_close_to_tell": 3}}, "r²SCAN against r²SCAN+rVV10": {"on_each_member's_sign": {"agree": 6, "disagree": 0}, "on_each_pair's_order": {"agree": 14, "disagree": 0, "too_close_to_tell": 1}, "mean_difference": 10.1, "mean_absolute_difference_as_percent_of_the_mean_size": 4.3, "mean_absolute_difference_in_changes_between_members_as_percent_of_their_mean_size": 7.0}, "PBEsol against r²SCAN+rVV10": {"on_each_member's_sign": {"agree": 6, "disagree": 0}, "on_each_pair's_order": {"agree": 14, "disagree": 0, "too_close_to_tell": 1}, "mean_difference": -35.1, "mean_absolute_difference_as_percent_of_the_mean_size": 15.0, "mean_absolute_difference_in_changes_between_members_as_percent_of_their_mean_size": 19.9}, "LDA against r²SCAN+rVV10": {"on_each_member's_sign": {"agree": 6, "disagree": 0}, "on_each_pair's_order": {"agree": 12, "disagree": 0, "too_close_to_tell": 3}, "mean_difference": -37.6, "mean_absolute_difference_as_percent_of_the_mean_size": 16.1, "mean_absolute_difference_in_changes_between_members_as_percent_of_their_mean_size": 23.9}, "HSE06 against r²SCAN+rVV10": {"on_each_member's_sign": {"agree": 6, "disagree": 0}, "on_each_pair's_order": {"agree": 14, "disagree": 0, "too_close_to_tell": 1}, "mean_difference": 1.88, "mean_absolute_difference_as_percent_of_the_mean_size": 1.4, "mean_absolute_difference_in_changes_between_members_as_percent_of_their_mean_size": 30.0}}}, {"quantity": "the barrier on the lowest free path found, in meV per formula unit", "methods_and_checks": ["DFT, from structures that the learned potential PET-MAD proposed. Each semilocal functional has its own relaxations, and any other method is a single point on those of r²SCAN+rVV10. A barrier is its top over the starting state, so it leaves out the larger climb from any lower structure on the way. On a free path the rows of atoms needn't reverse in step, so its barrier depends on the cell's size. The main method is r²SCAN+rVV10. The other methods have only the saddle that is highest in the main one. Barriers have no measured values. The nearest checks against measurements follow, for r²SCAN+rVV10. The steepest slope of a uniform reversal's energy against its polarisation, in stress-free cells, against alloy films' coercive fields: 4.0 times as large on 9 values (mark 50%). This missed our marks. In clamped AlScN it's 6 times. Films switch by nuclei and moving walls. That slope's relative changes, against those of coercive fields: the changes are 39% off; 12 of 14 go the right way. This met our marks."], "members": [{"member": "n = 0 (Al48N48)", "r²SCAN+rVV10": 95.0, "r²SCAN": 91.4, "PBEsol": 92.5, "LDA": 96.0, "HSE06": 92.0}, {"member": "n = 2 (Al44Ca2Sn2N48)", "r²SCAN+rVV10": 84.9, "r²SCAN": 81.1, "PBEsol": 83.1, "LDA": 86.4, "HSE06": 81.5}, {"member": "n = 4 (Al40Ca4Sn4N48)", "r²SCAN+rVV10": 77.9, "r²SCAN": 74.9, "PBEsol": 75.1, "LDA": 78.2, "HSE06": 74.0}, {"member": "n = 6 (Al36Ca6Sn6N48)", "r²SCAN+rVV10": 70.0, "r²SCAN": 67.2, "PBEsol": 67.6, "LDA": 70.3, "HSE06": 66.7}, {"member": "n = 8 (Al32Ca8Sn8N48)", "r²SCAN+rVV10": 62.6, "r²SCAN": 61.1, "PBEsol": 59.0, "LDA": 60.8, "HSE06": 59.8}, {"member": "n = 12 (Al24Ca12Sn12N48)", "r²SCAN+rVV10": 58.6, "r²SCAN": 56.3, "PBEsol": 59.6, "LDA": 61.6, "HSE06": 55.7}], "agreement": {"margin": 2.0, "all methods": {"on_each_member's_sign": {"agree": 6, "disagree": 0}, "on_each_pair's_order": {"agree": 14, "disagree": 0, "too_close_to_tell": 1}}, "r²SCAN against r²SCAN+rVV10": {"on_each_member's_sign": {"agree": 6, "disagree": 0}, "on_each_pair's_order": {"agree": 15, "disagree": 0}, "mean_difference": -2.83, "mean_absolute_difference_as_percent_of_the_mean_size": 3.8, "mean_absolute_difference_in_changes_between_members_as_percent_of_their_mean_size": 6.1}, "PBEsol against r²SCAN+rVV10": {"on_each_member's_sign": {"agree": 6, "disagree": 0}, "on_each_pair's_order": {"agree": 14, "disagree": 0, "too_close_to_tell": 1}, "mean_difference": -2.02, "mean_absolute_difference_as_percent_of_the_mean_size": 3.1, "mean_absolute_difference_in_changes_between_members_as_percent_of_their_mean_size": 10.2}, "LDA against r²SCAN+rVV10": {"on_each_member's_sign": {"agree": 6, "disagree": 0}, "on_each_pair's_order": {"agree": 14, "disagree": 0, "too_close_to_tell": 1}, "mean_difference": 0.717, "mean_absolute_difference_as_percent_of_the_mean_size": 1.8, "mean_absolute_difference_in_changes_between_members_as_percent_of_their_mean_size": 11.0}, "HSE06 against r²SCAN+rVV10": {"on_each_member's_sign": {"agree": 6, "disagree": 0}, "on_each_pair's_order": {"agree": 15, "disagree": 0}, "mean_difference": -3.22, "mean_absolute_difference_as_percent_of_the_mean_size": 4.3, "mean_absolute_difference_in_changes_between_members_as_percent_of_their_mean_size": 2.8}}}, {"quantity": "the polarisation that reverses by the layered hexagonal structure, in μC/cm²", "methods_and_checks": ["DFT, from structures that the learned potential PET-MAD proposed. Each semilocal functional has its own relaxations, and any other method is a single point on those of r²SCAN+rVV10. The nearest checks against measurements follow, for r²SCAN+rVV10. The polarisation, against the remanent one of AlScN, AlBN, AlYN, AlGdN, GaScN and ZnMgO films: 7% off on 15 values (mark 10%); the changes are 37% off; 6 of 6 go the right way. This met our marks."], "members": [{"member": "n = 0 (Al48N48)", "r²SCAN+rVV10": 135.0, "r²SCAN": 134.7, "PBEsol": 133.8, "LDA": 136.0}, {"member": "n = 2 (Al44Ca2Sn2N48)", "r²SCAN+rVV10": 130.9, "r²SCAN": 130.6, "PBEsol": 129.9, "LDA": 132.0}, {"member": "n = 4 (Al40Ca4Sn4N48)", "r²SCAN+rVV10": 127.1, "r²SCAN": 126.8, "PBEsol": 126.3, "LDA": 128.2}, {"member": "n = 6 (Al36Ca6Sn6N48)", "r²SCAN+rVV10": 122.7, "r²SCAN": 122.5, "PBEsol": 122.0, "LDA": 123.8}, {"member": "n = 8 (Al32Ca8Sn8N48)", "r²SCAN+rVV10": 120.1, "r²SCAN": 119.8, "PBEsol": 119.5, "LDA": 121.4}, {"member": "n = 12 (Al24Ca12Sn12N48)", "r²SCAN+rVV10": 109.4, "r²SCAN": 109.2, "PBEsol": 109.2, "LDA": 110.9}], "agreement": {"margin": 0.3, "all methods": {"on_each_member's_sign": {"agree": 6, "disagree": 0}, "on_each_pair's_order": {"agree": 15, "disagree": 0}}, "r²SCAN against r²SCAN+rVV10": {"on_each_member's_sign": {"agree": 6, "disagree": 0}, "on_each_pair's_order": {"agree": 15, "disagree": 0}, "mean_difference": -0.267, "mean_absolute_difference_as_percent_of_the_mean_size": 0.2, "mean_absolute_difference_in_changes_between_members_as_percent_of_their_mean_size": 0.5}, "PBEsol against r²SCAN+rVV10": {"on_each_member's_sign": {"agree": 6, "disagree": 0}, "on_each_pair's_order": {"agree": 15, "disagree": 0}, "mean_difference": -0.75, "mean_absolute_difference_as_percent_of_the_mean_size": 0.6, "mean_absolute_difference_in_changes_between_members_as_percent_of_their_mean_size": 3.8}, "LDA against r²SCAN+rVV10": {"on_each_member's_sign": {"agree": 6, "disagree": 0}, "on_each_pair's_order": {"agree": 15, "disagree": 0}, "mean_difference": 1.18, "mean_absolute_difference_as_percent_of_the_mean_size": 1.0, "mean_absolute_difference_in_changes_between_members_as_percent_of_their_mean_size": 1.9}}}]}